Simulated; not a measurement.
{"formula": "TiAu", "space_group": "Pmma", "property": "vacancy", "of": {"defect": "Au vacancy", "charge": 0}, "method": {"name": "r²SCAN supercell, relaxed in a fixed cell", "program": "dft", "known_error": "In 25 pure metals the vacancy's energy was 0.3 eV from the measured one on average and up to 1.1 eV off; no alloy or metallic compound was checked, and of magnetic compounds only two oxides, whose O vacancies were 0.3 and 0.9 eV too high."}, "notes": ["It is in an antiferromagnetic supercell of 64 atoms that repeats every 11.0 Å.", "In the compound the chemical potential of Au is at most its element's, and wherever it is lower, the vacancy costs less by as much.", "The values leave out spin–orbit coupling.", "The remaining notes are on the crystal's structure and ground state.", "r²SCAN can give a metal moments that are too large, or that the real one lacks, and can choose the wrong order."], "values": {"formation_energy_with_its_atom_put_in_its_element_eV": 2.4, "the_same_with_no_atom_moved_eV": 2.49, "element_as": "fcc Au (space group Fm-3m)", "change_of_net_moment_muB": 0.0}, "structure": {"cell": {"a": 4.612, "b": 2.971, "c": 4.921}, "sites": [["Ti", "2e", 0.25, 0, 0.18], ["Au", "2f", 0.25, 0.5, 0.6759]], "relaxed_in": "r²SCAN", "starting_structure": "a calculated one from the Materials Project"}, "ground_state": {"method": "r²SCAN", "program": "dft", "energy_above_hull_meV_per_atom": 0, "magnetic_order": "antiferromagnetic"}, "notes_on_the_results": {"notes": ["Relaxing moves the nearest atoms: 8 Ti by between 0.11 Å inwards and 0.04 Å outwards; 4 Au by 0.02 Å inwards on average.", "A learned potential (PET-OMat) gave DFT its first guess, and found no other low minimum by pushing the atoms around this vacancy."]}, "run_times": {"this_property": ["The learned potential PET-OMat, relaxations of a supercell with a vacancy (63 atoms, 1 defect position): 21 s on 16 vCPUs (Intel Xeon).", "r²SCAN relaxation in a fixed cell, 2 runs (16 k-points, spin-polarised, 4 steps): 1.7 min (63 atoms) and 1.8 min (64 atoms) on 16 vCPUs (AMD EPYC).", "r²SCAN single point, 3 runs (spin-polarised): from 20 s (8 atoms, 1,512 k-points) to 6.8 min (63 atoms, 189 k-points) on 16 vCPUs (AMD EPYC), summing to 8.5 min.", "r²SCAN single point (8 atoms, 128 k-points, spin-polarised): 10 s on 4 vCPUs (AMD EPYC).", "Together these used 3.3 vCPU-hours.", "Its runs, timed or not, include those on the perfect crystal, but not any shared ones behind its element's energy."]}}